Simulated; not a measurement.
{"fragment": "MoCl3", "formula": "MoCl3", "face": "β-Mo₂N(001)", "about": "Part of a network of reactions for the thermal atomic layer deposition of Mo2N on itself. The slab was cut from the crystal at rev-vdW-DF2's lattice (a = 4.244, c = 7.987 Å), and is 10.3 Å thick, with its lowest 67% of atoms held and Mo and N outermost. In rev-vdW-DF2 it had the lowest surface energy of 12 endings with the film's own formula, of 8 low-index faces that aren't polar, each in its smallest cell. In rev-vdW-DF2's tests of this slab with Cl, CO and an adatom, a finer k-mesh than the energies' moved an energy of adsorption by up to 0.03 eV (1.3%), a wider cell (where the site was the same) by 0.01 eV (0.4%), and more held layers by 0.01 eV (0.6%), where the percentages are of those energies' mean size. In rev-vdW-DF2 3.5% of the bulk crystal's phonon modes are imaginary, down to 125i cm⁻¹, so it may distort, though this slab didn't. By that functional's static energies this ending would take up more N wherever the film is stable, so a lone fragment here binds to a face that would probably be partly covered. Vibrations are taken on a rigid slab, so by the reduced mass the stretch of a bond to one of its N, other than H's, can be a quarter or more too low. The film is taken to be this form of the crystal, though it may grow in another, or be amorphous.", "method": "Plane-wave PAW DFT. rev-vdW-DF2 made the structures and vibrations, from starts that learned potentials proposed, and r²SCAN+rVV10, optB88-vdW and RPBE are single points on those structures. optB88-vdW is close kin to rev-vdW-DF2, so their agreement shows little, and RPBE has no dispersion, so it binds large fragments too weakly. A star marks what is adsorbed. Each fragment is alone in its cell on a clean face, where a film that grows is crowded and rough. Energies are electronic, with no zero-point energy unless they say so. The slab is Mo72N36, with its lowest 72 atoms held, in a cell of 1.08 nm² by 25 Å, with a dipole correction. Its k-mesh is 2×2 shifted for structures and 3×3 shifted for energies, which are extrapolated from a Gaussian smearing of 0.2 eV. Each energy had a search for lower electronic states. rev-vdW-DF2's also tested for a magnet, and the other methods have spin only where it found one. Free molecules and solids were relaxed in rev-vdW-DF2 too, in cells and meshes of their own, and each method has one cutoff for them and the slab. Atoms count as bonded within 1.22 times the sum of their covalent radii plus 0.1 Å, and hollows of different stacking aren't told apart. Wavenumbers are with the slab held still, so by the reduced mass the stretch of a bond to one of its atoms is too low, by up to about half where that atom is much the lighter.", "search": "The learned potential PET-MAD relaxed 112 starts, which were made by docking it at random sites. It then tried 64 changes to the lowest. Another learned potential relaxed 144 more starts. DFT relaxed 3 of the proposed structures.", "known_errors": ["Against 9 binding energies of H, O and small molecules on Ru, Rh and Ir, derived from measurements, the mean absolute error was 0.33 eV (29% of the mean size) in rev-vdW-DF2, 0.49 (43%) in r²SCAN+rVV10, 0.33 (29%) in optB88-vdW and 0.29 (25%) in RPBE. In rev-vdW-DF2, all of them were too strong. RPBE's error is mostly that of NH₃ and two alkanes, which it binds too weakly or not at all. In rev-vdW-DF2, 7 differences between them of over 0.2 eV (0.61 on average) were 25% off, and 100% had the right sign. So rev-vdW-DF2 missed our pass mark (0.2 eV and 25%, with differences under 50% off and 85% right in sign). Trends between faces are barely tested. No measured case had a halogen, a precursor or a large ligand, or was on Mo or a compound.", "In all 26 whole reactions that were checked against tabulated enthalpies (of metal halides, carbonyls and RuO₄), all four methods put the way from the gaseous precursor to the film too far uphill, by a mean 1.6 to 1.9 eV a molecule (47% to 57% of the mean size). Their spread doesn't show this error, and how it's shared among the steps is unknown.", "A random 75 early fragments were searched again, about three times as hard and from another seed. In rev-vdW-DF2 that found a state over 0.1 eV lower (3% of a mean formation energy) in 6 of them, by at most 0.8 eV. The larger ones among them had had about 50 to 65 starts on PET-MAD, where later ones have 112."], "first_starts_that_became_something_else_on_PET-MAD": {"MoCl2* + Cl*": 47, "MoCl* + 2 Cl*": 1}, "adsorption_energy_eV": {"reaction": "MoCl3(g) → MoCl3*", "unpaired_electrons_in_the_gas": 3, "rev-vdW-DF2": -5.31, "r²SCAN+rVV10": -5.34, "optB88-vdW": -5.29, "RPBE": -3.41, "range": "1.93 eV, 40% of their mean size (0.05 eV without RPBE)", "signs": "agree"}, "formation_energy_eV": {"reaction": "Mo(solid) + 3 HCl(g) → MoCl3* + 1.5 H2(g)", "rev-vdW-DF2": -4.22, "r²SCAN+rVV10": -4.65, "optB88-vdW": -4.5, "RPBE": -2.83, "range": "1.82 eV, 45% of their mean size (0.43 eV without RPBE)", "signs": "agree"}, "desorption": {"about": "Whole, by detailed balance with an ideal gas, assuming that every collision sticks with no barrier, on 15 sites a nm². It may react sooner. The adsorbate's atoms vibrate harmonically on a rigid slab, with imaginary modes and those under 50 cm⁻¹ raised to that, which understates the entropy of what is loosely bound.", "°C": [200, 300, 400], "rev-vdW-DF2_zero_point_change_on_adsorbing_eV": 0.03, "free_energy_of_adsorption_at_10_Pa_eV": {"rev-vdW-DF2": [-3.83, -3.53, -3.24], "r²SCAN+rVV10": [-3.86, -3.57, -3.28], "optB88-vdW": [-3.81, -3.52, -3.22], "RPBE": [-1.93, -1.64, -1.35]}, "log10_rate_constant_per_s": {"rev-vdW-DF2": [-37.0, -27.3, -20.6], "r²SCAN+rVV10": [-37.4, -27.7, -20.9], "optB88-vdW": [-36.8, -27.2, -20.5], "RPBE": [-16.8, -10.7, -6.4], "range": [20.6, 17.0, 14.5], "range_without_RPBE": [0.6, 0.5, 0.4]}}, "in_rev-vdW-DF2": {"bonded": "Mo to 4 Mo; Cl to 1 Mo (×3)", "bonds_to_the_slab_Å": {"Mo1–Mo(s)": [2.31, 2.83, 2.83, 3.04], "Cl2–Mo(s)": [2.42], "Cl3–Mo(s)": [2.49], "Cl4–Mo(s)": [2.49]}, "own_bonds_Å": {"Mo1–Cl2": 2.92, "Mo1–Cl3": 2.4, "Mo1–Cl4": 2.4}, "bader_charge_e": -1.03, "bader_charges_e": {"Mo1": 0.7, "Cl2": -0.59, "Cl3": -0.57, "Cl4": -0.57}, "work_function_eV": {"clean": 4.15, "with_it": 4.57}, "d_band_centre_of_the_bonded_atoms_when_clean_eV": -0.3, "largest_move_of_a_slab_atom_Å": 0.32, "wavenumbers_cm-1": "56 81 102 111 122 139 186 196 207 253 281 326", "structure_Å": "Mo1 0.00 0.00 1.61; Cl2 -2.04 -2.02 2.18; Cl3 1.51 -1.75 2.23; Cl4 -1.75 1.52 2.23; Mo(s) -1.74 -1.72 -0.20; Mo(s) 1.12 1.12 -0.07; Mo(s) -1.77 1.22 -0.24; Mo(s) 1.21 -1.78 -0.24"}, "doubts": ["Some of these results are doubtful; see the notes after them."], "notes_on_the_results": {"doubts": ["In DFT 1 of its 3 starts didn't stay whole, and the lowest of those became MoCl2* + Cl*, so this minimum may be a high and short-lived one, whose energy is no guide to how strongly the face binds it."]}, "run_times": ["a search for a fragment's poses with the learned potential PET-MAD (112 atoms): 695 s on 16 vCPUs (Intel Xeon).", "relaxations with a learned potential, and not DFT (112 atoms): 17 s on one shared H100.", "rev-vdW-DF2 relaxation of a slab, 4 runs (108 to 112 atoms): 56 to 378 s each on 16 vCPUs (AMD EPYC).", "rev-vdW-DF2 single point on a slab, with a search for lower electronic states, 3 runs (108 to 112 atoms): 35 to 488 s each on 16 vCPUs (AMD EPYC, Intel Xeon).", "r²SCAN+rVV10 single point on a slab, with a search for lower electronic states, 2 runs (108 to 112 atoms): 332 to 383 s each on 16 vCPUs (Intel Xeon).", "optB88-vdW single point on a slab, with a search for lower electronic states, 2 runs (108 to 112 atoms): 62 to 247 s each on 16 vCPUs (AMD EPYC, Intel Xeon).", "RPBE single point on a slab, with a search for lower electronic states, 2 runs (108 to 112 atoms): 57 to 180 s each on 16 vCPUs (AMD EPYC, Intel Xeon).", "rev-vdW-DF2 force constants of an adsorbate by finite differences in the DFT code (112 atoms): 528 s on 16 vCPUs (AMD EPYC)."]}